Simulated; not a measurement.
{"formula": "ZrTa2Sn", "space_group": "Cmcm", "property": "Bader charges", "method": {"name": "r²SCAN, with Bader's analysis of the density", "program": "our DFT code", "known_error": "In our tests on over 100 crystals, our DFT code's and VASP's mean charges of an element differed by 0.01 e in the median, and by about 0.3 e at most, in perchlorates, where our DFT code's match a calculation with all the electrons."}, "notes": ["A Bader charge is not an oxidation state: in a salt it's usually smaller, and in an alloy it also counts how the atoms share the space.", "Our own script averages the atoms' charges, and gives any maximum of the density on a bond between two like atoms of a non-metal or metalloid to those atoms.", "Electrons between the atoms, as in an electride, count as an atom's unless the density has a maximum there.", "The values leave out spin–orbit coupling."], "structure": {"cell": {"a": 4.287, "b": 20.366, "c": 3.751}, "sites": [["Zr", "4c", 0, 0.1936, 0.25], ["Ta", "4c", 0, 0.5543, 0.25], ["Ta", "4c", 0, 0.9428, 0.25], ["Sn", "4c", 0, 0.3388, 0.25]], "relaxed_in": "r²SCAN", "starting_structure": "a calculated one from the Alexandria database"}, "values": {"mean_charges_e": {"Zr": 1.27, "Ta": 0.14, "Sn": -1.56}, "mean_basin_volumes_Å3": {"Zr": 17.0, "Ta": 18.6, "Sn": 27.7}}, "ground_state": {"method": "r²SCAN", "program": "our DFT code", "energy_above_hull_meV_per_atom": 56, "magnetic_order": "none"}, "run_times": {"this_property": ["Our DFT code, r²SCAN single point with Bader charges (8 atoms, 528 k-points): 54 s on 4 vCPUs (AMD EPYC)."]}}